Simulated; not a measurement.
{"formula": "ZrPdZn2", "space_group": "F-43m", "property": "relaxed structure and formation energy", "method": {"name": "r²SCAN", "program": "dft", "known_error": "On alloys and other crystals with few anions or none in our tests, it missed measured formation enthalpies by 0.05 eV per atom and volumes by 1.5% on average. Its competing phases and elements may have used any of our builds. Put on one zero, their energies agreed within 0.13 meV per atom in nine of ten, but about one magnetic run in fifty ended in another state."}, "notes": ["A learned potential took the relaxation's first steps, and DFT finished it. No distortion of lower symmetry was looked for, except any that an order of spins or orbitals brings, so the crystal may be unstable against one.", "The hull is built from a list of measured and predicted phases of these elements, in the same method. Most of those were relaxed by a learned potential and then loosely by DFT, which in a few left the potential's cell as it was.", "In our tests the cohesive energies of 22 transition metals missed by 0.4 eV per atom on average, and a compound carries its elements' errors in proportion.", "The states at the Fermi level are averaged over about 0.1 eV.", "A label such as Zn1 counts that element's sites, in the structure's order.", "The formation energy is relative to ω-Zr (lower in r²SCAN than its usual form), fcc Pd (ferromagnetic in r²SCAN, unlike the real metal; the moments lower that metal by about 10 meV per Pd atom) and hcp Zn.", "Our list of phases has no other structure of this formula, so none was compared."], "values": {"formation_energy_eV_per_atom": -0.487, "energy_above_hull_meV_per_atom": 33, "cohesive_energy_eV_per_atom": 3.67, "band_gap_eV": 0.0, "states_at_fermi_level_per_eV_per_atom": 0.37, "unenhanced_sommerfeld_coefficient_mJ_per_K2_per_mol_of_atoms": 0.87, "density_g_per_cm3": 8.49, "volume_Å3_per_atom": 16.06, "magnetic_order": "none", "dimensions_of_bonding": 3, "is_polar": false, "nearest_neighbours_Å": {"Pd–Zn": 2.75, "Zr–Pd": 2.75, "Zr–Zn": 2.75}, "neighbours": {"Zr": "4 Pd at 2.75 Å and 10 Zn (4 at 2.75 and 6 at 3.18 Å)", "Pd": "4 Zr at 2.75 Å and 10 Zn (4 at 2.75 and 6 at 3.18 Å)", "Zn1": "4 Pd at 2.75 Å, 4 Zn at 2.75 Å and 6 Zr at 3.18 Å", "Zn2": "4 Zr at 2.75 Å, 4 Zn at 2.75 Å and 6 Pd at 3.18 Å"}, "lowest_mixture_of_other_formulas": [{"formula": "ZrZn2", "space_group": "Fd-3m", "share_of_atoms": 0.5, "formation_energy_eV_per_atom": -0.374, "structure_is_from": "the Materials Project"}, {"formula": "ZrPd2Zn", "space_group": "Pmmn", "share_of_atoms": 0.333, "formation_energy_eV_per_atom": -0.7, "structure_is_from": "OQMD"}, {"formula": "PdZn", "space_group": "P4/mmm", "share_of_atoms": 0.167, "formation_energy_eV_per_atom": -0.596, "structure_is_from": "the Materials Project"}], "energy_above_that_mixture_meV_per_atom": 33}, "structure": {"cell": {"a": 6.357}, "sites": [["Zr", "4a", 0, 0, 0], ["Pd", "4c", 0.25, 0.25, 0.25], ["Zn", "4b", 0.5, 0.5, 0.5], ["Zn", "4d", 0.75, 0.75, 0.75]], "relaxed_in": "r²SCAN", "before_relaxation": {"source": "a calculated one from the Open Quantum Materials Database", "space_group": "F-43m", "cell": {"a": 6.408}, "sites": [["Zr", "4a", 0, 0, 0], ["Pd", "4c", 0.25, 0.25, 0.25], ["Zn", "4b", 0.5, 0.5, 0.5], ["Zn", "4d", 0.75, 0.75, 0.75]]}}, "notes_on_the_results": {"notes": ["No lower state came from starting with parallel spins."]}, "run_times": {"relaxation_and_ground_state": ["The learned potential PET-MAD, first guess at the structure, which DFT may not use (4 atoms): 14 s on 4 vCPUs (Intel Xeon).", "r²SCAN single point, 4 runs (4 atoms): from 4 s (8×8×8 k-mesh, light settings) to 6 s (8×8×8 k-mesh, spin-polarised, light settings) on 4 vCPUs (AMD EPYC), summing to 22 s.", "r²SCAN relaxation, 2 runs (4 atoms, 4 steps): 10 s (9×9×9 k-mesh) and 16 s (15×15×15 k-mesh) on 4 vCPUs (AMD EPYC).", "r²SCAN single point with band energies (4 atoms, 9×9×9 k-mesh, bands at 132 k-points): 11 s on 4 vCPUs (AMD EPYC).", "Together these used 4.9 vCPU-minutes."]}}